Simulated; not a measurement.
{"formula": "IrBi4", "space_group": "I4_1/a", "property": "plasma frequency and Fermi velocity", "method": {"name": "r²SCAN+rVV10", "program": "The DFT code and BoltzTraP2 26.3.1", "known_error": "In our tests on 28 metals, its plasma frequencies missed the measured ones by 13% in the median and were mostly too high, most of all in the magnets Fe and FeSn, at 1.7 and 2.6 times the measured."}, "notes": ["BoltzTraP2 interpolated the bands from 743 irreducible k-points. The sums over the Fermi surface are at 300 K, without spin–orbit coupling. The plasma frequency is Drude's, unscreened. All electrons are taken to have one mean free path λ, which isn't calculated. Correlations that make electrons heavier are left out."], "caution": "The crystal's structure or ground state is in some doubt; see the notes after the results.", "values": {"plasma_frequency_eV": 3.84, "rms_fermi_velocity_1e5_m_per_s": 6.64, "resistivity_times_mean_free_path_1e-16_ohm_m2": 23.2, "lowest_plasma_frequency_eV": 3.62, "highest_plasma_frequency_eV": 4.25, "resistivity_times_mean_free_path_along_best_axis_1e-16_ohm_m2": 19.5, "resistivity_times_mean_free_path_along_worst_axis_1e-16_ohm_m2": 25.6}, "structure": {"origin_choice": 2, "cell": {"a": 6.561, "c": 13.06}, "sites": [["Ir", "4a", 0, 0.25, 0.125], ["Bi", "16f", 0.1853, 0.0082, 0.2828]], "relaxed_in": "r²SCAN+rVV10", "starting_structure": "a calculated one from the Alexandria database"}, "ground_state": {"method": "r²SCAN+rVV10", "program": "dft", "energy_above_hull_meV_per_atom": 124, "magnetic_order": "none"}, "notes_on_the_results": {"notes": ["The plasma frequency is 3.62 eV in the ab plane and 4.25 along c, with a root mean square of 3.84. On their own k-mesh, these sums have 0.36 states per eV and atom at the Fermi level.", "The resistivity times λ is 25.6 × 10⁻¹⁶ Ω m² in the ab plane and 19.5 along c, with a harmonic mean of 23.2.", "The remaining notes are on the crystal's structure and ground state.", "Another structure of this formula, a measured one (COD 4341380) in space group R-3m, lies 58 meV per atom below the crystal."]}, "run_times": {"this_property": ["r²SCAN+rVV10 single point with band energies, 7 runs (10 atoms, 144 k-points): from 5 s (bands at 39 k-points) to 47 s (bands at 320 k-points) on 16 vCPUs, summing to 2.9 min.", "BoltzTraP2, band interpolation and Boltzmann transport, 4 runs (10 atoms, 5 bands): from 4 s (39 irreducible k-points) to 6 s (743 irreducible k-points) on 4 vCPUs (AMD EPYC), summing to 21 s.", "Together these used 48 vCPU-minutes."]}}